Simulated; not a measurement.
{"formula": "AgCr2Te4", "space_group": "Fd-3m", "property": "surface energy and work function", "of": {"face": "(1 1 1)", "terminations": ["Cr, with Ag at 0.82 Å beneath it as cut", "Ag, with 3 Te at 0.90 Å beneath it as cut"]}, "method": {"name": "r²SCAN+rVV10 on a slab", "program": "dft", "known_error": "In our r²SCAN tests on four faces of Fe and Ni, work functions were 0.25 to 1.0 eV too low, and Fe's mean surface energy matched measurement; other magnets' are untested."}, "notes": ["The slab was started in the crystal's magnetic order, and no other was tried at the face.", "The surface stress is rough: in our test on one face of a metal, it went from 0.8 to 1.9 N/m with the mesh and the thickness.", "The moments are sizes, for each element's outermost atoms, however deep those lie. Each is within a sphere whose radius is about 0.4 of its atom's shortest bond, so a change in that bond at the face changes the value by that alone.", "The cut breaks 5.3 Cr–Te (2.73 Å) and 3.5 Ag–Te (2.71 Å) bonds per nm², for the two new faces together.", "The slab's two sides differ, so its energy and stress are their means, and any pair of numbers is in the order of the terminations.", "The slab is bare and stoichiometric. A learned potential (PET-OMat) chose its cut and starting positions, from which r²SCAN+rVV10 relaxed it, with its middle held. A reconstruction may have been missed, and no other thickness was tried.", "The values leave out spin–orbit coupling.", "The remaining notes are on the crystal's structure and ground state.", "r²SCAN+rVV10 can give a metal moments that are too large, or that the real one lacks, and can choose the wrong order."], "caution": "Some of these results are doubtful; see the notes after them.", "values": {"mean_surface_energy_J_per_m2": 0.71, "work_function_eV": [3.88, 5.6], "mean_tensile_surface_stress_averaged_over_directions_N_per_m": 0.3, "outer_atoms_move_out_from_slab_middle_A": [{"Cr": -0.34}, {"Ag": -1.99}], "moment_within_spheres_of_topmost_atoms_μB": [{"Cr": 3.58}, {"Cr": 3.11}], "their_moment_within_spheres_in_the_crystal_μB": [{"Cr": 3.11}, {"Cr": 3.11}]}, "structure": {"origin_choice": 2, "cell": {"a": 11.422}, "sites": [["Ag", "8a", 0.125, 0.125, 0.125], ["Cr", "16d", 0.5, 0.5, 0.5], ["Te", "32e", 0.2618, 0.2618, 0.2618]], "relaxed_in": "r²SCAN+rVV10", "starting_structure": "a measured one from the Crystallography Open Database", "slab": {"atoms": 28, "thickness_A": 13.2, "surface_cell": {"a": 8.08, "b": 8.08, "gamma": 120.0}}}, "ground_state": {"method": "r²SCAN+rVV10", "program": "dft", "energy_above_hull_meV_per_atom": 0, "magnetic_order": "ferromagnetic"}, "notes_on_the_results": {"notes": ["Relaxing forms new Ag–Ag bonds of 2.96 Å.", "It moves Ag atoms by up to 2.0 Å, so the values are of a face that has rearranged, and may no longer end as it was cut.", "Another cut of this face gives 0.69 J/m².", "The remaining notes are on the crystal's structure and ground state.", "Spin–orbit coupling takes the ground state's density of states at the Fermi level from 0.37 to 0.29 per eV per atom."]}, "run_times": {"this_property": ["The learned potential PET-OMat, first guess at the structure, which DFT may not use (14 atoms): 11 s on 4 vCPUs (AMD EPYC).", "The learned potential PET-OMat, screening and relaxations of candidate slabs, 4 runs (at most 96 atoms): from 80 s (1 face) to 4.9 min (8 faces) on 16 vCPUs, summing to 9.3 min.", "r²SCAN+rVV10 relaxation in a fixed cell, 6 runs (spin-polarised, cell with vacuum): from 67 s (28 atoms, 25 k-points, 4 steps) to 11 min (42 atoms, 20 k-points, 14 steps) on 16 vCPUs (AMD EPYC), summing to 30 min.", "r²SCAN+rVV10 relaxation in a fixed cell (84 atoms, 12 k-points, spin-polarised, cell with vacuum, 13 steps): 13 min on 32 vCPUs (AMD EPYC).", "r²SCAN+rVV10 single point, 13 runs (spin-polarised): from 59 s (14 atoms, 490 k-points) to 13 min (84 atoms, 20 k-points, cell with vacuum) on 16 vCPUs (AMD EPYC), summing to 40 min.", "Together these used 28 vCPU-hours.", "These runs were for 7 cuts of its faces together."]}}